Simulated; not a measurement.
{"film": "amorphous InGaZnO₄ (cooled at 270 K/ps)", "defect": "two H in an oxygen vacancy", "series": "Pairs of H in oxygen vacancies in amorphous InGaZnO₄ (cooled at 270 K/ps), from site to site", "method": "Plane-wave PAW DFT in our DFT code, at the one k-point (¼, ¼, ¼) and at the film's own fixed lattice. r²SCAN found the structures, with the middle of a smooth cutoff at 330 eV in the searches and then at 540 eV. HSE06, DD-PBE0 and HISS are single points at those structures, at 510 eV. DD-PBE0 has 1/ε∞ = 0.279 of exact exchange, by the film's calculated ε∞, and HISS is a double range-separated hybrid. An even number of electrons was relaxed without spin, and then tested for a lower magnetic state in r²SCAN, but in the hybrids only at saddles with a narrow gap. \"HSE06, relaxed\" is no single point, but has each structure converged again in HSE06. At each charge DFT relaxed starting structures about the site, and for a full shell that stayed there a learned potential proposed more. The lowest form at the site was taken, which needn't be the lowest in the cell. Where hops were searched, it then settled, step by step, into any lower minimum that it reaches with its electrons kept, either over less than 0.2 eV or, if that minimum is no hop away, by a way no higher than its lowest hop. Values are for the settled form unless they say otherwise. At charge 0 only forms with both H on metals were searched, and others may lie lower. At +2, which was searched less widely, the pair is H₂, or one H on metal with a hydroxyl near it. A formation energy has the Fermi level at the conduction edge, counts O from ½O₂ and H from ½H₂ at rest, and has Kumagai and Oba's correction for a charge's images. A level (q/q′) is the Fermi level at which those charges tie. Levels are counted from the same method's conduction edge in the perfect cell, with its atoms at rest, so a negative one is in the gap and a positive one in the band. That edge is at Γ, from a 2×2×2 mesh. Electrons that spread over more than a quarter of the atoms are the band's, and give no value. Atoms' shares and charges, lengths and harmonic wavenumbers are r²SCAN's. A free energy adds the ideal gas and three modes for each atom that comes or goes, and no other change in the film's vibrations or edges. To see whether the glass itself had relaxed, each full shell's form was undone, with any missing O put back in the best of up to 25 holes. A form one hop away wasn't, and may include such a gain. It's the end of one of the lowest few hops, and others may end lower. In, Ga and Zn count as bonded to O within 2.65, 2.35 and 2.5 Å, and to H within 2.45, 2.2 and 2.25. A bond to O is broken or made if it passes that by 0.15 Å on both sides. Coordinates are in Å from the O, the vacant site, the H or the middle of two H.", "film's_making": "The film is modelled by 8 cubic, periodic and stoichiometric cells of 168 atoms, with no surface and no hydrogen of their own. A learned potential cooled each from a melt, at 270 K/ps from 1,900 to 700 K, at no pressure. r²SCAN relaxed the cells to zero pressure, though a cube keeps a shear stress of about 1 GPa, and aged them: it put a vacancy (neutral, and +2) or a proton at each O, or a hydride beside each metal atom, relaxed, undid that and relaxed again, and kept any form that was over 0.04 eV lower with no O–O or metal–metal bond. A wider search can still find lower ones. A sputtered or ALD film isn't made so, and its structure may differ.", "known_errors": "At 34 sites r²SCAN's search was repeated with twice the effort and another seed. Of their 60 forms, 49 kept their energy within 0.05 eV. Seven came out lower, by up to 0.4 eV (about 30% of r²SCAN's gap), and four higher, by up to 0.75. Forms in five compositions were relaxed again in cells eight times as large, in r²SCAN at the lower cutoff and with no new search. Some bare vacancies then gave their electrons to the band, and fell by 0.4 to 1.5 eV (30% of r²SCAN's gap or more), so the small cell can hold forms that a film wouldn't. They were all three neutral ones whose filled level lay within 0.3 eV of the conduction edge, three of 13 from there to 0.7, and seven of nine at +1 within 0.6, but none of 13 deeper forms. With electrons kept at the defect, 39 levels moved by 0.05 eV (root mean square; 4% of that gap), and 81 formation energies by 0.06, but 20 others, in which more than five atoms move over 0.5 Å, by 0.18 (15%). At the same structures, 16 r²SCAN levels differed in VASP by 0.04 eV, and 40 formation energies by 0.07 (root mean squares; 3 and 5% of the gap). From each method's conduction edge, 29 levels lay on average 0.57 eV higher in r²SCAN than in the RPA with G₀W₀'s edge, and 0.40 higher in HSE06 (19 and 14% of G₀W₀'s gap). DD-PBE0's and HISS's differed from the RPA's by 2 and 5% of it (root mean squares), though their gaps are 17% wider.", "lab_check": "We found no measured thermodynamic level or formation energy of this defect in an amorphous film, so those and their trends with composition are unchecked. HSE06's gap of amorphous InGaZnO₄ is 21% under measured ones, and DD-PBE0's and HISS's are 8 to 9% over.", "cell": {"atoms": "In24 Ga24 Zn24 O96", "side_Å": 12.9, "film's_density_g/cm³": 5.75}, "site": "cell 7, site 73 (In2Ga2), an O that was chosen at random, apart from its cell's others", "that_O_in_the_perfect_film": {"its_metals_(and_how_many_O_each_has)": "Ga at 1.90 Å (5 O), Ga at 2.04 Å (5 O), In at 2.12 Å (6 O), In at 2.30 Å (6 O)", "Bader_charge_e": -1.31, "electron's_potential_energy_over_the_mean_at_O_eV": -0.1, "atoms_within_3.5_Å_xyz": "O 0.00 0.00 0.00; Ga 1.25 1.42 -0.17; Ga 0.52 -1.19 -1.57; In -0.93 -1.33 1.36; In -1.86 1.28 -0.40; O 1.28 0.57 -1.96; O -0.61 -2.46 -0.68; O -2.61 -0.67 0.24; O -0.09 2.67 -0.69; O 0.99 1.98 1.74; O -1.31 0.01 2.92; O 0.85 -2.48 1.85; O -2.09 0.61 -2.47; O 3.16 -0.70 0.98"}, "cell's_gap_eV": {"r²SCAN": 1.48, "HSE06": 2.6, "DD-PBE0": 3.58, "HISS": 3.5, "HSE06, relaxed": 2.66}, "calculated_static_permittivity_in_the_correction": 12.3, "charges": [{"charge": "+2", "starting_structures": "31, of which 2 went to another place or bonding", "hydrogen_is": "one H on metal and a hydroxyl", "hydrogen": [{"nearest_O_Å": 2.408, "its_metals": "Ga at 1.72 Å (4 O), In at 1.93 Å (5 O)", "other_H_Å": 2.743, "Bader_charge_e": -0.49}, {"nearest_O_Å": 0.99, "next_O_Å": 1.85, "between_those_O_Å": 2.83, "nearest_O's_metals": "In at 2.18 Å (5 O), In at 2.20 Å (5 O), Zn at 2.45 Å (4 O)", "other_H_Å": 2.743, "Bader_charge_e": 0.6}], "from_the_chosen_site_Å": 1.54, "film's_change": {"furthest_move": "In by 0.39 Å", "bonds_made": "1 In–O"}, "atoms_within_3.5_Å_xyz": "H 0.87 -0.53 -0.92; H -0.87 0.53 0.92; O -0.61 -0.25 1.47; In -0.27 -1.82 -0.04; O 1.43 1.54 0.37; Ga 1.73 0.87 -1.44; O -1.92 -1.01 -1.06; O -1.55 2.00 0.04; In 1.34 0.49 2.10; In -1.52 0.96 -1.84; O 0.37 2.05 -2.04; In 0.22 3.25 0.02; O 1.41 -3.01 0.50", "H's_wavenumbers_cm⁻¹": [3265, 1625, 1074, 1006, 871, 545], "formation_energy_eV": {"r²SCAN": 2.67, "HSE06": 2.84, "DD-PBE0": 3.68, "HISS": 3.74, "HSE06, relaxed": 2.89}, "of_which_the_images'_correction_in_r²SCAN_eV": 0.45, "to_add_for_a_free_energy_eV": {"for its O, against 0.2 bar of O₂": {"100 °C": -0.4}, "for its H, against 0.05 bar of H₂": {"100 °C": 0.75}, "note": "Those two gases can't be in equilibrium together. In H₂, water sets a far lower potential for O, which wasn't calculated."}}, {"charge": "+1", "starting_structures": "2, of which 2 gave electrons to the conduction band", "no_form": "r²SCAN found none here, and the hybrids weren't tried."}, {"charge": "0", "starting_structures": "39", "hydrogen_is": "two H on metals", "hydrogen": [{"nearest_O_Å": 2.394, "its_metals": "Ga at 1.70 Å (4 O), In at 1.98 Å (5 O)", "other_H_Å": 2.574, "Bader_charge_e": -0.5}, {"nearest_O_Å": 2.453, "its_metals": "Ga at 1.74 Å (4 O), In at 1.97 Å (4 O)", "other_H_Å": 2.574, "Bader_charge_e": -0.5}], "from_the_chosen_site_Å": 1.79, "film's_change": {"furthest_move": "O by 0.62 Å", "move_over_0.5_Å": "1 O"}, "atoms_within_3.5_Å_xyz": "H -0.62 0.33 -1.08; H 0.62 -0.33 1.08; In -1.76 -0.95 -0.09; Ga 0.26 1.74 -1.47; In -0.32 1.15 1.97; Ga 1.50 -1.72 0.52; O -0.15 -2.41 0.02; O -0.04 2.40 0.33; O 2.50 -0.44 -0.56; O -2.16 0.37 1.46; Ga 2.93 1.35 -0.07; O -1.55 -1.95 -2.25; O 0.25 0.77 -3.26; O 2.06 2.22 -1.49; O 2.52 1.55 1.72; Ga -0.34 -1.02 -3.29", "H's_wavenumbers_cm⁻¹": [1571, 1527, 909, 798, 774, 537], "formation_energy_eV": {"r²SCAN": 4.18, "HSE06": 4.04, "DD-PBE0": 4.06, "HISS": 4.29, "HSE06, relaxed": 4.02}, "a_lower_form_one_hop_away": {"hop": "H moves among the metals", "barrier_in_r²SCAN_eV": 0.43, "formation_energy_eV": {"r²SCAN": 4.05, "HSE06": 3.74, "DD-PBE0": 3.7, "HISS": 3.66, "HSE06, relaxed": 3.73}}, "formation_energy_at_the_chosen_site,_before_it_settles_eV": {"r²SCAN": 4.55, "HSE06": 4.31, "DD-PBE0": 4.3, "HISS": 4.39, "HSE06, relaxed": 4.31}, "to_add_for_a_free_energy_eV": {"for its O, against 0.2 bar of O₂": {"100 °C": -0.4}, "for its H, against 0.05 bar of H₂": {"100 °C": 0.61, "250 °C": 0.85}, "note": "Those two gases can't be in equilibrium together. In H₂, water sets a far lower potential for O, which wasn't calculated."}}], "level_(+2/0)_from_the_conduction_edge_eV": {"r²SCAN": 0.75, "HSE06": 0.6, "DD-PBE0": 0.19, "HISS": 0.27, "HSE06, relaxed": 0.56}, "that_level_with_the_lower_forms_one_hop_away_eV": {"r²SCAN": 0.69, "HSE06": 0.45, "DD-PBE0": 0.01, "HISS": -0.04, "HSE06, relaxed": 0.42}, "stable_charge_at_the_conduction_edge,_before_any_hop": {"r²SCAN": "+2", "HSE06": "+2", "DD-PBE0": "+2", "HISS": "+2", "HSE06, relaxed": "+2"}, "those_methods_agree_on_it": true, "formation_energy_of_this_site's_vacancy_with_no_H,_before_any_settling_elsewhere,_by_charge_eV": {"+2": {"r²SCAN": 2.62, "HSE06": 2.71, "DD-PBE0": 3.52, "HISS": 3.51, "HSE06, relaxed": 2.75}, "0": {"r²SCAN": 4.02, "HSE06": 3.85, "DD-PBE0": 3.96, "HISS": 4.37, "HSE06, relaxed": 3.79}}, "energy_of_filling_it_from_H₂,_for_each_H,_with_electrons_at_the_conduction_edge_eV": {"from charge 0 to 0": {"r²SCAN": 0.27, "HSE06": 0.23, "DD-PBE0": 0.17, "HISS": 0.01, "HSE06, relaxed": 0.26}, "from charge +2 to 0": {"r²SCAN": 0.97, "HSE06": 0.8, "DD-PBE0": 0.39, "HISS": 0.44, "HSE06, relaxed": 0.78}}, "notes": ["At charge 0, it settled outside the places or the bonding that were searched, and the values are for where it went.", "In HISS, the other charge is the stable one after that hop."], "note_on_the_runs": "A run of rough relaxations has up to four, with the time of all and the steps of the longest.", "run_times": ["rough r²SCAN relaxations of a search, in our DFT code, 24 runs (168 to 169 atoms): 44 to 437 s each on 8 vCPUs (AMD EPYC).", "relaxations with a learned potential, and not DFT, 2 runs (169 atoms): 8 to 14 s each on one shared H100.", "r²SCAN relaxation and single point, in our DFT code, 3 runs (169 atoms): 156 to 232 s each on 8 vCPUs (AMD EPYC).", "single points in HSE06, DD-PBE0, HISS, with the search for lower states, in our DFT code, 4 runs (168 to 169 atoms): 37 to 56 s each on one H200.", "HSE06 relaxation and single point, in our DFT code, 4 runs (168 to 169 atoms): 21 to 24 s each on one H200.", "r²SCAN force constants by finite differences, in our DFT code, 3 runs (168 to 169 atoms): 232 to 590 s each on 8 vCPUs (AMD EPYC).", "the molecule O₂ in each method, in our DFT code (2 atoms): 69 s on one H200.", "the molecule H₂ in each method, in our DFT code (2 atoms): 52 s on one H200.", "r²SCAN relaxation and single point, in our DFT code (168 atoms): 13 s on one H200.", "single points in r²SCAN, HSE06, DD-PBE0, HISS, with the search for lower states, in our DFT code (168 atoms): 123 s on one H200.", "single points in HSE06, with the search for lower states, in our DFT code (168 atoms): 37 s on one H200."]}